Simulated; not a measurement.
{"formula": "Mg4Pd3Au2", "space_group": "C2/m", "property": "Mössbauer parameters", "of": {"nucleus": "197Au"}, "method": {"name": "r²SCAN", "program": "dft", "known_error": "Those of linear gold(I) were 11 to 38% too small, and those of square-planar gold(III) up to 1.9 mm/s off, most of all where the measured one is near zero."}, "notes": ["Spin–orbit coupling is left out, which can move the gradients at and beside Au. In our tests it moved some heavy elements' by next to nothing, and Bi's in Bi₂Se₃ by over half.", "The line was fitted to shifts from −1.47 to +2.45 mm/s, so one outside that range may be further off."], "structure": {"cell": {"a": 8.43, "b": 4.199, "c": 8.442, "beta": 100.41}, "sites": [["Mg", "4i", 0.0171, 0, 0.3377], ["Mg", "4i", 0.34, 0, 0.111], ["Pd", "2a", 0, 0, 0], ["Pd", "4i", 0.3368, 0, 0.4348], ["Au", "4i", 0.3235, 0, 0.7796]], "relaxed_in": "r²SCAN", "starting_structure": "a calculated one from the Alexandria database"}, "values": {"sites": {"Au": {"isomer_shift_mm_per_s": null, "quadrupole_splitting_mm_per_s": 1.5, "Vzz_1e21_V_per_m2": 13.5, "asymmetry": 0.53, "Vzz_axis": "at 50° to its shortest bond (to Mg)"}}}, "ground_state": {"method": "r²SCAN", "program": "dft", "energy_above_hull_meV_per_atom": 51, "magnetic_order": "none"}, "notes_on_the_results": {"notes": ["The parameters are for atoms at rest. Velocities are for the γ ray of 77.3 keV. The splitting has the sign of eQVzz, for the ground level's tabulated quadrupole moment Q of +547 mb (Stone, IAEA, INDC(NDS)-0833, 2021).", "At Au the isomer shift comes out as +3.56 mm/s.", "By Löwdin's projections in the DFT code, Au's d orbitals hold 9.81 electrons, and dxy + dx²−y² − (dxz + dyz)/2 − dz² is −0.01, with z along the axis of Vzz. These counts move charge from anions to cations, so they compare only between sites with like neighbours, and to about 0.03 electron. A positive imbalance makes Vzz more positive, but uneven p orbitals, which aren't counted, often outweigh it.", "The isomer shift is against a source in Pt, from the density at the nucleus by a straight line that is fitted to the measured shifts of 12 sites. It misses those by nearly a fifth of their range, so the shift isn't given as a value."]}, "run_times": {"this_property": ["r²SCAN single point with electric field gradients (9 atoms, 2,800 k-points): 32 s on 16 vCPUs (Intel Xeon).", "r²SCAN single point with electric field gradients on a coarser k-mesh as a check (9 atoms, 1,296 k-points): 69 s on 4 vCPUs (Intel Xeon).", "r²SCAN single point (9 atoms, 588 k-points): 13 s on 16 vCPUs (AMD EPYC).", "Together these used 17 vCPU-minutes."]}}